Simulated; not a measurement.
{"formula": "YNiO3", "space_group": "Pnma", "property": "electric field gradients and quadrupole couplings", "method": {"name": "r²SCAN+U (U = 2.4 eV on Ni)", "program": "our DFT code", "known_error": "In our tests on 74 crystals, none a known magnet or with a U, 83 quadrupole couplings lay typically 10% from the measured ones, but small ones can be far off, and in four salts with nearly degenerate d orbitals Fe's Mössbauer splittings were mostly 1.6 to 3 times too large."}, "notes": ["The gradients are for atoms at rest. Vzz is the tensor's principal value of largest size. A coupling is the size of eQVzz/h, for the isotope's tabulated quadrupole moment Q (Stone, IAEA, INDC(NDS)-0833, 2021). A site's number counts its element's sites in the structure's order.", "The gradient at Ni is less sure than the known error says. In our repeats of gradients over 0.3 × 10²¹ V/m² that passed our other checks, our DFT code's and VASP's sizes differed by over a quarter at 17 of 48 sites of Ni and 12 of 44 of Ir, against 4% of all others.", "The gradients are those of the magnetic state, whose order, uneven filling of the orbitals or slight distortion can give a site a gradient or an asymmetry that the structure's symmetry forbids. Where it makes a site's atoms differ, the largest is given. An NQR line leaves out the hyperfine field of that order, which would split it.", "The remaining notes are on the crystal's structure and ground state.", "r²SCAN+U can choose the wrong magnetic order, or give one to a crystal that really has none."], "caution": "Some of these results are doubtful; see the notes after them.", "structure": {"cell": {"a": 5.541, "b": 7.398, "c": 5.18}, "sites": [["Y", "4c", 0.0748, 0.25, 0.4805], ["Ni", "4a", 0, 0, 0], ["O", "4c", 0.4717, 0.25, 0.6], ["O", "8d", 0.1946, 0.5501, 0.697]], "relaxed_in": "r²SCAN+U (U = 2.4 eV on Ni)", "starting_structure": "a calculated one from the Materials Project"}, "values": {"sites": {"Y": {"Vzz_1e21_V_per_m2": -6.07, "asymmetry": 0.02}, "Ni": {"Vzz_1e21_V_per_m2": -0.98, "asymmetry": 0.58, "isotope": "61Ni", "quadrupole_coupling_size_MHz": 3.84, "highest_NQR_line_MHz": 2.02}, "O1": {"Vzz_1e21_V_per_m2": 11.5, "asymmetry": 0.25, "Vzz_axis": "along b", "isotope": "17O", "quadrupole_coupling_size_MHz": 7.09, "highest_NQR_line_MHz": 2.1}, "O2": {"Vzz_1e21_V_per_m2": 11.4, "asymmetry": 0.04, "Vzz_axis": "at 14° to its shortest bond (to Ni)", "isotope": "17O", "quadrupole_coupling_size_MHz": 7.03, "highest_NQR_line_MHz": 2.11}}}, "ground_state": {"method": "r²SCAN+U", "program": "our DFT code", "energy_above_hull_meV_per_atom": 0, "magnetic_order": "ferromagnetic"}, "notes_on_the_results": {"notes": ["By Löwdin's projections, O1's p orbital along the axis of Vzz holds 1.51 electrons, and the two across it 1.75 each on average; O2's p orbital along the axis of Vzz holds 1.52 electrons, and the two across it 1.76 each on average. These counts move charge from anions to cations, so they compare only between sites with like neighbours, and to about 0.03 electron. They can explain a change of tens of percent in a gradient, but no smaller one.", "At Y and Ni, a coarser mesh of k-points may change the gradient by up to a quarter, or by 0.04 × 10²¹ V/m² where it is small.", "The remaining notes are on the crystal's structure and ground state.", "The electrons with a U may settle in several states, and this is the lowest that a search found in this cell.", "The crystal comes out as a metal with its U, which suits insulators: a U favours moments, and an order of charges or orbitals that would open a gap can be missed."]}, "run_times": {"this_property": ["Our DFT code, r²SCAN+U single point with electric field gradients, 2 runs (20 atoms, spin-polarised): 34 s (420 k-points) and 1.8 min (864 k-points) on 16 vCPUs (AMD EPYC).", "Our DFT code, r²SCAN+U single point (20 atoms, 420 k-points, spin-polarised): 1.9 min on 16 vCPUs (Intel Xeon).", "Together these used 67 vCPU-minutes."]}}